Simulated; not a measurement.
{"formula": "RbMnPaN3", "space_group": "P2_1/m", "property": "effective masses", "method": {"name": "r²SCAN without spin–orbit coupling or phonons, as the bare bands' conductivity masses, averaged over each edge's carriers at 300 K", "program": "The DFT code and BoltzTraP2 26.3.1", "known_error": "We have no test on magnets or on f bands, whose masses depend strongly on the functional."}, "notes": ["A carrier's mass is the harmonic mean over directions.", "The distance to the next band is the least at one k-point, among the states within 0.1 eV of the edge.", "The moments are held in their order, which a real crystal may have lost at 300 K. Another order, even of nearly the same energy, can halve or double a heavy mass.", "Values are capped at 50 mₑ. A heavier mass is only rough, and the interpolation's noise can make it far too light.", "In reality an actinide's 5f bands are much changed by spin–orbit coupling and by correlation, which are left out, so the figures for any edge that is made of them are only a rough guide.", "Coordinates of k are in the reciprocal axes of the conventional cell.", "The remaining notes are on the crystal's structure and ground state.", "Few compounds of Pa have been made, so a missing competing phase is likelier than usual.", "r²SCAN can choose the wrong magnetic order, or give one to a crystal that really has none."], "caution": "Some of these results are doubtful; see the notes after them.", "values": {"electron_mass_mₑ": 2.7, "electron_masses_by_direction_mₑ": {"along b": 1.3, "along c": 3.2, "normal to the bc plane": "over 50"}, "electron_density_of_states_mass_mₑ": 5.1, "effective_density_of_conduction_states_at_300_K_per_cm3": 2.9e+20, "conduction_bottom_at": "zone-boundary point k = (0.5, 0, −0.5)", "distance_to_the_next_conduction_band_of_its_spin_eV": 0.21, "hole_mass_mₑ": 1.2, "hole_masses_by_direction_mₑ": {"along b": 0.42, "at 2° from [101]": "over 50", "along [10−1]": "over 50"}, "hole_density_of_states_mass_mₑ": 5.8, "effective_density_of_valence_states_at_300_K_per_cm3": 3.5e+20, "valence_top_at": "zone-boundary point k = (0.5, 0, 0)", "distance_to_the_next_valence_band_of_its_spin_eV": 0.06}, "structure": {"cell": {"a": 8.01, "b": 3.618, "c": 8.405, "beta": 106.16}, "sites": [["Rb", "2e", 0.192, 0.25, 0.2116], ["Mn", "2e", 0.0749, 0.25, 0.6036], ["Pa", "2e", 0.658, 0.25, 0.1512], ["N", "2e", 0.1649, 0.25, 0.8388], ["N", "2e", 0.5266, 0.25, 0.8773], ["N", "2e", 0.8586, 0.25, 0.43]], "relaxed_in": "r²SCAN", "starting_structure": "a calculated one from the Alexandria database"}, "ground_state": {"method": "r²SCAN", "program": "dft", "energy_above_hull_meV_per_atom": 28, "magnetic_order": "antiferromagnetic"}, "notes_on_the_results": {"notes": ["Electrons, whose edge lies at the zone-boundary point k = (0.5, 0, −0.5): 1.28 mₑ along b, 3.16 along c and 83 normal to the bc plane, with a harmonic mean of 2.70. Their density-of-states mass, with all bands and valleys, is 5.14 mₑ. At the edge's own wavevector, the next band of its spin lies 0.53 eV higher. Among the states within 0.1 eV of the edge, that vertical distance falls to about 0.21 eV.", "Holes, whose edge lies at the zone-boundary point k = (0.5, 0, 0): 0.42 mₑ along b, 82 at 2° from [101] and 1000 along [10−1], with a harmonic mean of 1.24. Their density-of-states mass, with all bands and valleys, is 5.79 mₑ. At the edge's own wavevector, the next band of its spin lies 0.20 eV lower. Among the states within 0.1 eV of the edge, that vertical distance falls to about 0.06 eV.", "HSE06 puts the conduction bottom at zone-boundary point k = (0, 0, 0.5), so the electrons' masses may differ from these.", "HSE06 puts the valence top at zone-boundary point k = (0, 0, 0.5), so the holes' masses may differ from these.", "The gap of these bands, 1.33 eV, is well under HSE06's, 2.49, but HSE06 can overstate the gaps of such compounds, so either may be the nearer.", "The remaining notes are on the crystal's structure and ground state.", "Without a U, the gap in r²SCAN of a compound with moments on an open d shell can be several times too narrow."]}, "run_times": {"this_property": ["r²SCAN single point with band energies, 5 runs (12 atoms, 168 k-points, spin-polarised): from 38 s (bands at 72 k-points) to 79 s (bands at 320 k-points) on 16 vCPUs (Intel Xeon), summing to 5.2 min.", "BoltzTraP2, band interpolation and Boltzmann transport (12 atoms, 8 bands, 573 irreducible k-points): 7 s on 4 vCPUs (AMD EPYC).", "Together these used 84 vCPU-minutes."]}}